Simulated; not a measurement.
{"series": "The ions of WClₙBr, in the gas", "what_changes": "the number of Cl ligands, n", "about": "These values are gathered from the members' own records, and the series may have further members that aren't given here. A pair of members is compared in the methods that have both. The methods disagree on it if two put it in opposite orders, each by more than any stated margin, and it's otherwise too close to tell if one is within that margin. Signs are counted likewise. A percentage is null where the mean size is within the margin. Agreement between methods doesn't show that they're right.", "quantities": [{"quantity": "the vertical ionisation energy, in eV", "methods_and_checks": ["Single points in PySCF, in a triple-zeta basis with diffuse functions (quadruple zeta for CCSD(T)), on ωB97X-D3(BJ) structures, with a shared spin–orbit shift and, unless the value is vertical, zero-point energy. A member may never have been made. The check that follows covers only the members that are marked as within it. On 24 measured vertical ionisation energies of transition metals' compounds (d⁰ and d¹⁰ halides and oxides, metallocenes and two carbonyls), ωB97M-V is off by a mean of 0.22 eV (2.3%), which passes the limit of 5% that was set beforehand, as do its trends."], "members": [{"member": "WBr", "note": "The spin–orbit shift, which is only rough for a transition metal's ions, is 0.14 eV for this value.", "ωB97M-V": 7.96, "PBE0-D3(BJ)": 8.0, "r²SCAN-D4": 7.99, "B2GP-PLYP-D3(BJ)": 7.87, "CCSD(T)": 7.92}, {"member": "WClBr", "note": "The triplet of WClBr lies too close to its quintet to be sure of its spin.", "ωB97M-V": 8.23, "PBE0-D3(BJ)": 8.18, "r²SCAN-D4": 8.05, "B2GP-PLYP-D3(BJ)": 8.05, "CCSD(T)": 8.11}, {"member": "WCl2Br", "ωB97M-V": 8.44, "PBE0-D3(BJ)": 8.35, "r²SCAN-D4": 8.15, "B2GP-PLYP-D3(BJ)": 8.21, "CCSD(T)": 8.31}, {"member": "WCl3Br", "ωB97M-V": 8.41, "PBE0-D3(BJ)": 8.24, "r²SCAN-D4": 8.07, "B2GP-PLYP-D3(BJ)": 8.05, "CCSD(T)": 8.19}, {"member": "WCl4Br", "ωB97M-V": 8.89, "PBE0-D3(BJ)": 8.58, "r²SCAN-D4": 8.31, "B2GP-PLYP-D3(BJ)": 8.35, "CCSD(T)": 8.58}], "agreement": {"margin": 0.05, "all methods": {"on_each_member's_sign": {"agree": 5, "disagree": 0}, "on_each_pair's_order": {"agree": 8, "disagree": 0, "too_close_to_tell": 2}}, "PBE0-D3(BJ) against ωB97M-V": {"on_each_member's_sign": {"agree": 5, "disagree": 0}, "on_each_pair's_order": {"agree": 9, "disagree": 0, "too_close_to_tell": 1}, "mean_difference": -0.116, "mean_absolute_difference_as_percent_of_the_mean_size": 1.6, "mean_absolute_difference_in_changes_between_members_as_percent_of_their_mean_size": 39.6}, "r²SCAN-D4 against ωB97M-V": {"on_each_member's_sign": {"agree": 5, "disagree": 0}, "on_each_pair's_order": {"agree": 8, "disagree": 0, "too_close_to_tell": 2}, "mean_difference": -0.272, "mean_absolute_difference_as_percent_of_the_mean_size": 3.4, "mean_absolute_difference_in_changes_between_members_as_percent_of_their_mean_size": 66.7}, "B2GP-PLYP-D3(BJ) against ωB97M-V": {"on_each_member's_sign": {"agree": 5, "disagree": 0}, "on_each_pair's_order": {"agree": 8, "disagree": 0, "too_close_to_tell": 2}, "mean_difference": -0.28, "mean_absolute_difference_as_percent_of_the_mean_size": 3.3, "mean_absolute_difference_in_changes_between_members_as_percent_of_their_mean_size": 52.2}, "CCSD(T) against ωB97M-V": {"on_each_member's_sign": {"agree": 5, "disagree": 0}, "on_each_pair's_order": {"agree": 9, "disagree": 0, "too_close_to_tell": 1}, "mean_difference": -0.164, "mean_absolute_difference_as_percent_of_the_mean_size": 2.0, "mean_absolute_difference_in_changes_between_members_as_percent_of_their_mean_size": 30.9}}}, {"quantity": "the adiabatic ionisation energy, in eV", "methods_and_checks": ["Single points in PySCF, in a triple-zeta basis with diffuse functions (quadruple zeta for CCSD(T)), on ωB97X-D3(BJ) structures, with a shared spin–orbit shift and, unless the value is vertical, zero-point energy. A member may never have been made. Each ion has the lowest form that any start reached. Other isomers weren't searched for, and may lie lower. The check that follows covers only the members that are marked as within it. On 23 measured adiabatic ionisation energies of transition metals' compounds (small oxides, carbonyls, Cp compounds and three monofluorides), ωB97M-V is off by a mean of 0.22 eV (2.9%), which passes the limit of 5% that was set beforehand, as do its trends."], "members": [{"member": "WBr", "note": "The spin–orbit shift, which is only rough for a transition metal's ions, is 0.15 eV for this value.", "ωB97M-V": 7.81, "PBE0-D3(BJ)": 7.84, "r²SCAN-D4": 7.84, "B2GP-PLYP-D3(BJ)": 7.72, "CCSD(T)": 7.79}, {"member": "WClBr", "note": "The triplet of WClBr lies too close to its quintet to be sure of its spin.", "ωB97M-V": 7.99, "PBE0-D3(BJ)": 7.94, "r²SCAN-D4": 7.83, "B2GP-PLYP-D3(BJ)": 7.83, "CCSD(T)": 7.91}, {"member": "WCl2Br", "note": "The singlet of WCl2Br⁺ lies too close to its triplet to be sure of its spin.", "ωB97M-V": 8.22, "PBE0-D3(BJ)": 8.12, "r²SCAN-D4": 7.97, "B2GP-PLYP-D3(BJ)": 8.01, "CCSD(T)": 8.15}, {"member": "WCl3Br", "ωB97M-V": 8.18, "PBE0-D3(BJ)": 8.01, "r²SCAN-D4": 7.88, "B2GP-PLYP-D3(BJ)": 7.87, "CCSD(T)": 8.04}, {"member": "WCl4Br", "ωB97M-V": 8.75, "PBE0-D3(BJ)": 8.46, "r²SCAN-D4": 8.25, "B2GP-PLYP-D3(BJ)": 8.3, "CCSD(T)": 8.53}], "agreement": {"margin": 0.05, "all methods": {"on_each_member's_sign": {"agree": 5, "disagree": 0}, "on_each_pair's_order": {"agree": 6, "disagree": 0, "too_close_to_tell": 4}}, "PBE0-D3(BJ) against ωB97M-V": {"on_each_member's_sign": {"agree": 5, "disagree": 0}, "on_each_pair's_order": {"agree": 9, "disagree": 0, "too_close_to_tell": 1}, "mean_difference": -0.116, "mean_absolute_difference_as_percent_of_the_mean_size": 1.6, "mean_absolute_difference_in_changes_between_members_as_percent_of_their_mean_size": 36.0}, "r²SCAN-D4 against ωB97M-V": {"on_each_member's_sign": {"agree": 5, "disagree": 0}, "on_each_pair's_order": {"agree": 6, "disagree": 0, "too_close_to_tell": 4}, "mean_difference": -0.236, "mean_absolute_difference_as_percent_of_the_mean_size": 3.0, "mean_absolute_difference_in_changes_between_members_as_percent_of_their_mean_size": 56.9}, "B2GP-PLYP-D3(BJ) against ωB97M-V": {"on_each_member's_sign": {"agree": 5, "disagree": 0}, "on_each_pair's_order": {"agree": 8, "disagree": 0, "too_close_to_tell": 2}, "mean_difference": -0.244, "mean_absolute_difference_as_percent_of_the_mean_size": 3.0, "mean_absolute_difference_in_changes_between_members_as_percent_of_their_mean_size": 41.2}, "CCSD(T) against ωB97M-V": {"on_each_member's_sign": {"agree": 5, "disagree": 0}, "on_each_pair's_order": {"agree": 9, "disagree": 0, "too_close_to_tell": 1}, "mean_difference": -0.106, "mean_absolute_difference_as_percent_of_the_mean_size": 1.3, "mean_absolute_difference_in_changes_between_members_as_percent_of_their_mean_size": 22.3}}}, {"quantity": "the adiabatic electron affinity, in eV", "methods_and_checks": ["Single points in PySCF, in a triple-zeta basis with diffuse functions (quadruple zeta for CCSD(T)), on ωB97X-D3(BJ) structures, with a shared spin–orbit shift and, unless the value is vertical, zero-point energy. A member may never have been made. Each ion has the lowest form that any start reached. Other isomers weren't searched for, and may lie lower. The check that follows covers only the members that are marked as within it. On 36 measured adiabatic electron affinities of transition metals' compounds (mostly oxides and carbonyls, with only two halides), ωB97M-V is off by a mean of 0.20 eV (9.8%), which passes the limit of 12% that was set beforehand, as do its trends."], "members": [{"member": "WBr", "note": "The methods disagree on the spin of WBr⁻: the septet is lower in r²SCAN-D4, by up to 0.07 eV. The relaxed WBr⁻ is taken as the quintet in every method. The spin–orbit shift, which is only rough for a transition metal's ions, is 0.26 eV for this value.", "ωB97M-V": 1.74, "PBE0-D3(BJ)": 1.4, "r²SCAN-D4": 1.34, "B2GP-PLYP-D3(BJ)": 1.59, "CCSD(T)": 1.73}, {"member": "WClBr", "note": "With the spin–orbit shift, which the relaxation lacks, the relaxed WClBr⁻ is 0.06 eV higher than at the neutral's structure, so it may not be the lowest form. The triplet of WClBr lies too close to its quintet to be sure of its spin. Its own record has more doubts.", "ωB97M-V": 1.88, "PBE0-D3(BJ)": 1.94, "r²SCAN-D4": 1.89, "B2GP-PLYP-D3(BJ)": 1.85, "CCSD(T)": 1.97}, {"member": "WCl2Br", "ωB97M-V": 1.94, "PBE0-D3(BJ)": 1.87, "r²SCAN-D4": 1.81, "B2GP-PLYP-D3(BJ)": 1.82, "CCSD(T)": 1.94}, {"member": "WCl3Br", "ωB97M-V": 2.34, "PBE0-D3(BJ)": 2.16, "r²SCAN-D4": 2.0, "B2GP-PLYP-D3(BJ)": 2.12, "CCSD(T)": 2.3}, {"member": "WCl4Br", "ωB97M-V": 3.63, "PBE0-D3(BJ)": 3.35, "r²SCAN-D4": 3.17, "B2GP-PLYP-D3(BJ)": 3.29, "CCSD(T)": 3.5}], "agreement": {"margin": 0.05, "all methods": {"on_each_member's_sign": {"agree": 5, "disagree": 0}, "on_each_pair's_order": {"agree": 9, "disagree": 1}}, "PBE0-D3(BJ) against ωB97M-V": {"on_each_member's_sign": {"agree": 5, "disagree": 0}, "on_each_pair's_order": {"agree": 9, "disagree": 1}, "mean_difference": -0.162, "mean_absolute_difference_as_percent_of_the_mean_size": 8.1, "mean_absolute_difference_in_changes_between_members_as_percent_of_their_mean_size": 23.8}, "r²SCAN-D4 against ωB97M-V": {"on_each_member's_sign": {"agree": 5, "disagree": 0}, "on_each_pair's_order": {"agree": 9, "disagree": 1}, "mean_difference": -0.264, "mean_absolute_difference_as_percent_of_the_mean_size": 11.6, "mean_absolute_difference_in_changes_between_members_as_percent_of_their_mean_size": 28.5}, "B2GP-PLYP-D3(BJ) against ωB97M-V": {"on_each_member's_sign": {"agree": 5, "disagree": 0}, "on_each_pair's_order": {"agree": 9, "disagree": 0, "too_close_to_tell": 1}, "mean_difference": -0.172, "mean_absolute_difference_as_percent_of_the_mean_size": 7.5, "mean_absolute_difference_in_changes_between_members_as_percent_of_their_mean_size": 17.0}, "CCSD(T) against ωB97M-V": {"on_each_member's_sign": {"agree": 5, "disagree": 0}, "on_each_pair's_order": {"agree": 9, "disagree": 0, "too_close_to_tell": 1}, "mean_difference": -0.018, "mean_absolute_difference_as_percent_of_the_mean_size": 2.3, "mean_absolute_difference_in_changes_between_members_as_percent_of_their_mean_size": 11.3}}}, {"quantity": "the peak of the total cross section for ionisation by electrons, in Å²", "methods_and_checks": ["The binary-encounter-Bethe (BEB) model, on PySCF's Hartree–Fock orbitals with its threshold moved to DFT's ionisation energy, or on G₀W₀'s levels from ωB97X-D3(BJ). Both have core potentials beyond Ne. On 1 measured peak cross section of a transition metal's compound, BEB on Hartree–Fock's levels is off by 0.30 Å² (2.0%), but that is too few to judge."], "members": [{"member": "WBr", "BEB on Hartree–Fock's levels": 10.6, "BEB on G₀W₀'s levels": 11.7}, {"member": "WClBr", "note": "The triplet of WClBr lies too close to its quintet to be sure of its spin.", "BEB on Hartree–Fock's levels": 12.1, "BEB on G₀W₀'s levels": 13.9}, {"member": "WCl2Br", "BEB on Hartree–Fock's levels": 14.2, "BEB on G₀W₀'s levels": 16.5}, {"member": "WCl3Br", "BEB on Hartree–Fock's levels": 16.8, "BEB on G₀W₀'s levels": 19.5}, {"member": "WCl4Br", "BEB on Hartree–Fock's levels": 19.3, "BEB on G₀W₀'s levels": 22.8}], "agreement": {"BEB on G₀W₀'s levels against BEB on Hartree–Fock's levels": {"on_each_member's_sign": {"agree": 5, "disagree": 0}, "on_each_pair's_order": {"agree": 10, "disagree": 0}, "mean_difference": 2.28, "mean_absolute_difference_as_percent_of_the_mean_size": 15.6, "mean_absolute_difference_in_changes_between_members_as_percent_of_their_mean_size": 25.8}}}, {"quantity": "the mean static electronic polarisability, in Å³", "methods_and_checks": ["ωB97M-V without its VV10 term, in PySCF, with all electrons in x2c-TZVPPall and diffuse functions. The polarisability is the electronic part alone, from the dipole in small static fields. The check that follows covers only the members that are marked as within it. On 16 measured polarisabilities (of hydrides, halides, three metallocenes and OsO4), ωB97M-V is off by a mean of 0.31 Å³ (3.6%), which passes the limit of 6% that was set beforehand, as do its trends."], "members": [{"member": "WBr", "ωB97M-V": 11.7}, {"member": "WClBr", "note": "The triplet of WClBr lies too close to its quintet to be sure of its spin.", "ωB97M-V": 12.1}, {"member": "WCl2Br", "ωB97M-V": 13.5}, {"member": "WCl3Br", "ωB97M-V": 16.5}, {"member": "WCl4Br", "ωB97M-V": 19.6}]}]}